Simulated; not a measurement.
{"formula": "Hf2ZrMn", "space_group": "Cmcm", "property": "electric field gradients and quadrupole couplings", "method": {"name": "r²SCAN", "program": "dft", "known_error": "In our tests on 74 crystals, none a known magnet or with a U, 83 quadrupole couplings lay typically 10% from the measured ones, but small ones can be far off, and in four salts with nearly degenerate d orbitals Fe's Mössbauer splittings were mostly 1.6 to 3 times too large."}, "notes": ["The gradients are for atoms at rest. Vzz is the tensor's principal value of largest size. A coupling is the size of eQVzz/h, for the isotope's tabulated quadrupole moment Q (Stone, IAEA, INDC(NDS)-0833, 2021).", "Spin–orbit coupling is left out, which can move the gradients at and beside Hf. In our tests it moved some heavy elements' by next to nothing, and Bi's in Bi₂Se₃ by over half.", "The gradients are those of the magnetic state, whose order, uneven filling of the orbitals or slight distortion can give a site a gradient or an asymmetry that the structure's symmetry forbids. Where it makes a site's atoms differ, the largest is given. An NQR line leaves out the hyperfine field of that order, which would split it.", "The remaining notes are on the crystal's structure and ground state.", "r²SCAN can give a metal moments that are too large, or that the real one lacks, and can choose the wrong order."], "caution": "Some of these results are doubtful; see the notes after them.", "structure": {"cell": {"a": 3.197, "b": 11.41, "c": 9.04}, "sites": [["Hf", "8f", 0, 0.1331, 0.0399], ["Zr", "4c", 0, 0.455, 0.25], ["Mn", "4c", 0, 0.743, 0.25]], "relaxed_in": "r²SCAN", "starting_structure": "a calculated one from the Alexandria database"}, "values": {"sites": {"Hf": {"Vzz_1e21_V_per_m2": 4.34, "asymmetry": 0.33, "isotope": "177Hf", "quadrupole_coupling_size_MHz": 353, "highest_NQR_line_MHz": 74.9}, "Zr": {"Vzz_1e21_V_per_m2": -3.35, "asymmetry": 0.79, "isotope": "91Zr", "quadrupole_coupling_size_MHz": 14.3, "highest_NQR_line_MHz": 3.91}, "Mn": {"Vzz_1e21_V_per_m2": 5.97, "asymmetry": 0.08, "Vzz_axis": "along a", "isotope": "55Mn", "quadrupole_coupling_size_MHz": 47.6, "highest_NQR_line_MHz": 14.3}}}, "ground_state": {"method": "r²SCAN", "program": "dft", "energy_above_hull_meV_per_atom": 95, "magnetic_order": "antiferromagnetic"}, "notes_on_the_results": {"notes": ["By Löwdin's projections, Mn's d orbitals hold 5.62 electrons, and dxy + dx²−y² − (dxz + dyz)/2 − dz² is +0.07, with z along the axis of Vzz. These counts move charge from anions to cations, so they compare only between sites with like neighbours, and to about 0.03 electron. A positive imbalance makes Vzz more positive, but uneven p orbitals, which aren't counted, often outweigh it.", "At Hf and Zr, a coarser mesh of k-points may change the gradient by up to a quarter, or by 0.04 × 10²¹ V/m² where it is small.", "The remaining notes are on the crystal's structure and ground state.", "Against the structure on which the magnetic orders were first compared, the lowest one's relaxation strains the crystal by up to 1.9%."]}, "run_times": {"this_property": ["r²SCAN single point with electric field gradients, 2 runs (8 atoms, spin-polarised): 91 s (1,176 k-points) and 2.4 min (2,430 k-points) on 16 vCPUs (AMD EPYC).", "r²SCAN single point (8 atoms, 640 k-points, spin-polarised): 82 s on 16 vCPUs (AMD EPYC).", "Together these used 85 vCPU-minutes."]}}